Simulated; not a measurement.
{"title": "Selective deposition: HfCp(NMe₂)₃ [(cyclopentadienyl)tris(dimethylamido)hafnium] on a layer of the inhibitor benzotriazole on amorphous SiO₂ with 4.1 OH per nm²", "layer": {"each_molecule_binds_by": "benzotriazole + OH* → C₆H₄N₃* + H₂O", "molecules_in_the_full_cell": 3, "molecules_per_nm2": 2.1, "note": "The layer is taken as given here, whether or not it would form and last at a process's temperature."}, "notation": "A star marks what is bound to the surface, and an inhibitor's group is written as its formula in square brackets.", "series": [{"series": "Selective deposition: HfCp(NMe₂)₃ [(cyclopentadienyl)tris(dimethylamido)hafnium] on a layer of benzotriazole on each surface", "what_changes": "the surface"}, {"series": "Selective deposition: each precursor on a layer of benzotriazole on amorphous SiO₂ with 4.1 OH per nm²", "what_changes": "the precursor"}, {"series": "Selective deposition: HfCp(NMe₂)₃ [(cyclopentadienyl)tris(dimethylamido)hafnium] on a layer of each inhibitor on amorphous SiO₂ with 4.1 OH per nm²", "what_changes": "the inhibitor"}], "method": {"slab": "The slab was cut from a glass that the learned potential PET-MAD-S 1.6 quenched from the melt, and that r²SCAN+rVV10 relaxed to zero stress. Its lower part is held, and the cut bonds there are capped with H or OH. That potential chose which silanols to condense, and annealed the top, and r²SCAN+rVV10 then chose among several forms. Learned potentials proposed the layer's packing. For this record DFT relaxed all but the 34 held atoms of the slab's 134 (Si₂₉C₁₈H₂₁N₉O₅₇), in a periodic cell of 12.05 by 12.04 Å at 91° (1.45 nm²) that is 30 Å high. Those atoms and that height are the full layer's.", "dft": "Plane-wave PAW DFT, with a cutoff of 540 eV (around which the plane waves fade out), the Γ point alone, Gaussian smearing of 0.01 eV and a dipole correction. Each gas is one molecule in a box, at the same cutoff. Structures were converged on r²SCAN+rVV10's own forces, to 0.05 eV/Å, or at worst 0.1, unless a doubt says otherwise, by our optimiser, in which a learned potential only chooses the next point. Each energy is then a single point with a search for lower electronic states, magnetic ones included. The values in HSE06-D3(BJ), optB88-vdW, rev-vdW-DF2 and ωB97M-V are such single points on r²SCAN+rVV10's structures, and not those methods' own minima or saddles.", "search": "The structures were proposed by the potential PET-MAD (PET-MAD-S 1.6, learned from r²SCAN without spin), with D3(BJ) added. For binding, the whole precursor was dropped on the layer from up to 32 starts, and the lowest were briefly annealed with the layer. A reaction's own start counts as bound too, unless the potential's way in to it has a hump that would hinder it. A lower start behind such a hump is noted, or listed as a reaction if it binds by over 1.8 eV. Each search's energies count from the lowest, in DFT, of a few forms of the layer alone, among them any lower one that it had itself made. These reactions were searched, unless a note says otherwise: the sort that is fastest on the clean face and up to two others, at the roomiest places that the layer leaves, and the likeliest of a few sorts of attack on the inhibitor. For each, the precursor was lowered into the layer from up to 32 starts, held with its bonds half made, and annealed. The lowest structures were climbed to saddles, or scanned along those bonds. Where the top was low, the precursor was also drawn back out by stages, to look for a higher point on its way in. DFT then converged the best path's top and its products, but didn't follow the path between them. A saddle has a negative curvature in DFT along the reacting bonds, and may have soft unstable motions besides. Where none was reached, the top is a structure that springs held, without the springs' energy, which can lie above or below the true saddle. Where the way in has a top too, the values are for the one whose free energy at 500 K is estimated to be higher, and each rate takes whichever is higher by its own method and temperature. A second learned potential also annealed some of the best structures, and its structure is used where DFT found that clearly lower. Where that had lowered a saddle much, its products were also relaxed from there, and are given if they're clearly lower. A lower pose or path, or another reaction altogether, may exist.", "states": "All of these are r²SCAN+rVV10's, unless a key names another method. An atom's number is its place in the cell, and a bonded neighbour is any atom within about 1.3 times the sum of the covalent radii, which at a saddle can be a mere contact. Energies count from the surface before the step, with any arriving gas far away. A slab's gap and edges are those of the whole thin slab at its k-points, surface states and underside included, so they aren't the material's own. The dipole is the whole cell's, and is positive where its positive end is on top. The room above a site is the mean distance to the inhibitors' nearest heavy atom from points 1.5, 3 and 4.5 Å above it, each counted up to 6 Å. Positions are those of the precursor and the atoms that hold it, with the vacuum along +z.", "rates": "Rates are by transition-state theory, from each named method's energies on r²SCAN+rVV10's structures, with a value for each temperature. The spread is the range of the methods' logarithms. rev-vdW-DF2 and optB88-vdW are close kin, so their agreement shows little. Gases are ideal, with their translation, rigid rotation, symmetry number and spin. Estimated vibrations come from a rule of ours, which turns a gas's rigid motions into soft vibrations and is fitted to calculated ones, so their prefactors are only typical ones. On 919 calculated states, most of them outside that fit, it misses the free energy's thermal part by 12% on average (about 13-fold in a rate at 280 °C), and by far more with bulky ligands, so it's shifted to match a like calculated state where there is one. For a bulky precursor that is bonded or reacting on an insulator's layer, that shift instead comes from fits of ours to how tightly its structure is held, made on about 4,000 calculated states. With each face left out in turn, they miss those states' thermal part by 5% on average (about threefold in a rate at 250 °C). They're less sure in the most crowded states, and at a top that is no saddle. Every site is taken to cover 0.2 nm², to match the calculated one, to ignore its neighbours and to trap each molecule that strikes it while it's empty. Desorption follows from that by detailed balance. “At once” marks a constant over kT/h, about 10¹³ s⁻¹, where this theory fails and no spread is given. A reaction's rate is how fast an unreacted site is converted for good, if that were its only reaction. A product can fall back until its by-product leaves, or until a further step uses it up, which is assumed to take a second. Only the time that a site spends unreacted is counted, so a rate can exceed that step's. The rate includes the wait for a molecule, so it can't exceed the collisions, and methods that all reach that limit may still differ on the barrier. Tunnelling, other conformers and a weakly bound molecule's free gliding are left out, so the spread isn't the whole error. These are single steps on an ideal face, and not rates of growth. An unbonded top on the way in has a loose molecule's estimate, plus 0.14 eV at 500 K, which is the mean excess of six such tops' own vibrations on oxides."}, "known_errors": ["This method's transition states missed our check against measurements: r²SCAN+rVV10 put 18 of 19, mostly of small molecules on silicon and metals, lower against the gas than experiments do, and was off by 0.38 eV on average (76% of their mean size, or 3.7 decades in a rate at 250 °C), and rev-vdW-DF2 by 0.30 eV (59%). A second check judged r²SCAN+rVV10's mean errors by pass marks that we fixed beforehand. Its measurements are mostly of small molecules, and its desorptions mostly of weakly bound ones, near 200 K. The 55 free-energy barriers to desorption from metals were 22% off, mostly too high, which passes, but is no better than guessing one value for all (rev-vdW-DF2 was 30% off, mostly too low, and misses). Without Au and Ag r²SCAN+rVV10's error is 32%, which would miss. The 31 on bare oxides and graphite were 18% off, which passes (rev-vdW-DF2 was 29% off, and misses). The 20 prefactors of desorption were 1.5 decades off, mostly too high, which only just passes, but is no better than guessing one value for all. The 16 free-energy barriers to a first reaction on metals were 26% off, mostly too low, which misses (rev-vdW-DF2 was 26% off, mostly too low, and misses). The 14 free-energy barriers to a layer's decomposition on metals were 51% off, mostly too high, which misses, and is no better than guessing one value for all (rev-vdW-DF2 was 50% off, and misses). The worst was four times too high, in a perfect layer that left its fragments no free site, and 3 more layers gave no value. The 10 chances that a precursor reacts at a collision were 4.2 decades off, too high in 8, which misses, and is no better than guessing one value for all (rev-vdW-DF2 was 4.0 decades off, too high in 8, and misses). About half of those references are our estimates from the dose that saturates a face, whereas the calculation is for its best site. The 12 chances that H₂ or CH₄ reacts at a collision with a metal were 1.6 decades off, too high in 12, which passes (rev-vdW-DF2 was 1.0 decades off, too high in 10, and passes). The 43 full layers' densities were 27% off, which misses. On metals the outcome was right for 42 of 43 molecules that react on heating, and 18 of 27 that leave whole, which misses. Another 5 of its slowest cases hadn't ended. No rate was checked for a precursor of Mo, Ru or Hf, on a native oxide, or for any precursor on a layer.", "The layer is one packing in a small periodic cell, on an ideal slab, and a missing molecule repeats in every cell. A real layer has a range of gaps, and boundaries and dirt, and can spread aside to make room. A co-reactant can also change it, as by hydrolysing a silane's remaining ligands. So these numbers don't say whether a real film grows. No barrier in a layer has been checked against a measurement.", "Forty cases on layers were searched again, from another seed and with twice the effort. In r²SCAN+rVV10, 76 bound states moved by 0.06 eV on average (5% of the binding), and three were lower by 0.2 to 0.9 eV. 126 reactions' tops moved by 0.15 eV (13% of their mean distance from the gas's level): 12 were lower by 0.2 to 1.3 eV, and 14 higher by 0.2 to 1.0. So the fastest rate at 250 °C moved over a hundredfold on 17 of 75 faces. Both searches share their potentials and their rules for sites, and can miss the same path.", "Outside the rates, energies are electronic ones, extrapolated to no smearing, with no zero-point, thermal or entropy terms and no spin–orbit coupling. They hold for this slab and coverage, and the slab's size wasn't varied for this case.", "These are calculated steps on ideal slabs, and no forecast of whether or where a film grows, even where the methods agree. A rule that we built on such steps called 22 of 50 published cases of selective deposition rightly (44%), where always saying “no selectivity” gets 25.", "The SiO₂ slab isn't in its lowest form. The values here count from the slab as it was prepared, unless they say otherwise."], "doubts": ["This is one patch of 1.5 nm² of one glass, whose sites differ from each other and from other patches'. It has strained small rings, and hollows about 5 Å deep."], "on_the_full_layer": {"the_layer_alone": {"room_above_the_roomiest_site_Å": 3.8, "gap_eV": {"r²SCAN+rVV10": 3.04, "HSE06-D3(BJ)": 3.76}, "band_edges_from_the_vacuum_eV": {"r²SCAN+rVV10": {"highest_filled": -5.72, "lowest_empty": -2.69}, "HSE06-D3(BJ)": {"highest_filled": -6.09, "lowest_empty": -2.33}}, "dipole_e_Å": 0.05}, "binding": {"value": {"quantity": "adsorption energy of the whole precursor, which is negative where it binds", "eV": {"r²SCAN+rVV10": -0.98, "HSE06-D3(BJ)": -1.08, "optB88-vdW": -1.36, "rev-vdW-DF2": -0.91, "ωB97M-V": -1.13}, "agreement": "The slab's 5 methods with dispersion agree on the sign, and span 0.45 eV, or 46% of r²SCAN+rVV10's value."}, "held_by": "no bond or hydrogen bond, going by distances", "shortest_distances_Å": {"its H to an inhibitor's N": 2.4}, "height_of_its_Hf_above_the_undisturbed_layer's_highest_heavy_atom_Å": 0.5, "bader_charge_of_the_bound_molecule_e": 0.02}, "reactions": [{"sort": "exchange of its NMe₂ with the face's O–H", "equation": "O–H* + HfCp(NMe₂)₃ → O–Hf(C₅H₅)(NMe₂)₂* + HNMe₂"}, {"sort": "an attack at the N that anchors the inhibitor, with a ligand going to the face's Si", "equation": "[C₆H₄N₃]* + HfCp(NMe₂)₃ → NMe₂* + [C₆H₄N₃]Hf(C₅H₅)(NMe₂)₂"}], "not_searched": ["The clean face's reaction O–H* + HfCp(NMe₂)₃ → O–Hf(NMe₂)₃* + CpH wasn't searched here."], "rates": {"celsius": [150, 250, 350], "gas_pressure_Pa": 10, "log10_collisions_with_a_site_per_second": [4.1, 4.1, 4.0], "the_whole_molecule": {"vibrations": "estimated", "entropy_of_adsorption_J_per_mol_K_at_250_C_and_1_bar": -215, "desorption": {"log10_prefactor_per_second_at_250_C": 19.1, "arrhenius_activation_energy_eV_at_250_C": {"r²SCAN+rVV10": 0.87, "rev-vdW-DF2": 0.79, "optB88-vdW": 1.24, "HSE06-D3(BJ)": 0.96, "ωB97M-V": 1.02}, "log10_rate_constant_per_second": {"r²SCAN+rVV10": [8.8, 10.8, 12.1], "rev-vdW-DF2": [9.6, 11.5, 12.7], "optB88-vdW": [4.3, 7.1, 9.0], "HSE06-D3(BJ)": [7.6, 9.8, 11.3], "ωB97M-V": [6.9, 9.3, 10.8], "spread": [5.3, 4.4, 3.7]}}, "log10_share_of_sites_taken_if_it_did_not_react": {"r²SCAN+rVV10": [-4.6, -6.7, -8.0], "rev-vdW-DF2": [-5.5, -7.4, -8.6], "optB88-vdW": [-0.4, -3.0, -5.0], "HSE06-D3(BJ)": [-3.5, -5.7, -7.3], "ωB97M-V": [-2.8, -5.2, -6.8], "spread": [5.1, 4.4, 3.6]}}, "reactions": [{"equation": "O–H* + HfCp(NMe₂)₃ → O–Hf(C₅H₅)(NMe₂)₂* + HNMe₂"}, {"equation": "[C₆H₄N₃]* + HfCp(NMe₂)₃ → NMe₂* + [C₆H₄N₃]Hf(C₅H₅)(NMe₂)₂, where the inhibitor's group is in square brackets", "vibrations": "estimated", "over_its_transition_state_from_the_bound_molecule": {"log10_prefactor_per_second_at_250_C": 10.5, "log10_rate_constant_per_second": {"r²SCAN+rVV10": [-3.0, -0.4, 1.3], "rev-vdW-DF2": [-4.3, -1.4, 0.5], "optB88-vdW": [-4.0, -1.3, 0.6], "HSE06-D3(BJ)": [-4.6, -1.7, 0.3], "ωB97M-V": [-1.8, 0.6, 2.2], "spread": [2.8, 2.3, 1.9]}}, "log10_rate_per_site_per_second_if_it_were_the_only_reaction": {"r²SCAN+rVV10": [-7.7, -7.1, -6.7], "rev-vdW-DF2": [-9.8, -8.8, -8.2], "optB88-vdW": [-4.4, -4.3, -4.4], "HSE06-D3(BJ)": [-8.0, -7.4, -7.0], "ωB97M-V": [-4.6, -4.6, -4.6], "spread": [5.4, 4.5, 3.8]}}]}}, "on_the_layer_with_one_molecule_missing": {"the_layer_alone": {"room_above_the_roomiest_site_Å": 4.5, "gap_eV": {"r²SCAN+rVV10": 3.15, "HSE06-D3(BJ)": 3.89}, "band_edges_from_the_vacuum_eV": {"r²SCAN+rVV10": {"highest_filled": -6.18, "lowest_empty": -3.03}, "HSE06-D3(BJ)": {"highest_filled": -6.56, "lowest_empty": -2.68}}, "dipole_e_Å": -0.26}, "binding": {"value": {"quantity": "adsorption energy of the whole precursor, which is negative where it binds", "eV": {"r²SCAN+rVV10": -0.96, "HSE06-D3(BJ)": -1.01, "optB88-vdW": -1.25, "rev-vdW-DF2": -0.87, "ωB97M-V": -1.1}, "agreement": "The slab's 5 methods with dispersion agree on the sign, and span 0.38 eV, or 40% of r²SCAN+rVV10's value."}, "held_by": "no bond or hydrogen bond, going by distances", "shortest_distances_Å": {"its H to the face's O": 2.25}, "height_of_its_Hf_above_the_undisturbed_layer's_highest_heavy_atom_Å": 0.8, "bader_charge_of_the_bound_molecule_e": 0.04, "notes_on_the_results": {"doubts": ["The search met a form of the layer that lies 0.20 eV below the one that it was given, and its energies count from that."]}}, "reactions": [{"sort": "exchange of its NMe₂ with the face's O–H", "equation": "O–H* + HfCp(NMe₂)₃ → O–Hf(C₅H₅)(NMe₂)₂* + HNMe₂"}, {"sort": "an attack at the N that anchors the inhibitor, with a ligand going to the face's Si", "equation": "[C₆H₄N₃]* + HfCp(NMe₂)₃ → NMe₂* + [C₆H₄N₃]Hf(C₅H₅)(NMe₂)₂", "outcome": "DFT converged a saddle. On the way in between the inhibitors, the potential found no hump that lay above both its own top of the reaction and a level 1.1 eV under the gas.", "doubts": ["Some of these results are doubtful; see the notes after them."], "values": [{"quantity": "energy of the saddle, from the layer and the gas apart", "eV": {"r²SCAN+rVV10": -0.29, "HSE06-D3(BJ)": -0.18, "optB88-vdW": -0.41, "rev-vdW-DF2": -0.04, "ωB97M-V": -0.62}, "agreement": "The slab's 5 methods with dispersion agree on the sign, and span 0.58 eV, or 200% of r²SCAN+rVV10's value."}, {"quantity": "barrier, from the bound precursor to the saddle", "eV": {"r²SCAN+rVV10": 0.67, "HSE06-D3(BJ)": 0.83, "optB88-vdW": 0.85, "rev-vdW-DF2": 0.83, "ωB97M-V": 0.48}, "agreement": "The slab's 5 methods with dispersion span 0.37 eV, or 55% of r²SCAN+rVV10's value."}, {"quantity": "reaction energy with all the products on the surface, from the layer and the gas apart", "eV": {"r²SCAN+rVV10": -1.4, "HSE06-D3(BJ)": -1.49, "optB88-vdW": -1.6, "rev-vdW-DF2": -1.27, "ωB97M-V": -1.58}, "agreement": "The slab's 5 methods with dispersion agree on the sign, and span 0.33 eV, or 24% of r²SCAN+rVV10's value."}, {"quantity": "reaction energy with its last product in the gas, from the layer and the gas apart", "eV": {"r²SCAN+rVV10": -0.55, "HSE06-D3(BJ)": -0.53, "optB88-vdW": -0.42, "rev-vdW-DF2": -0.51, "ωB97M-V": -0.59}, "agreement": "The slab's 5 methods with dispersion agree on the sign, and span 0.17 eV, or 31% of r²SCAN+rVV10's value."}], "states": [{"state": "the reaction's top", "energy_eV": -0.29, "lengths_Å": {"Hf124–N103": 3.16, "N136–Si71": 1.83, "Hf124–N136": 2.66, "N103–Si71": 2.5}, "height_of_its_Hf_above_the_undisturbed_layer's_highest_heavy_atom_Å": 0.1, "bonded_neighbours_Å": {"Si71": "O78 1.63, O65 1.64, O66 1.68, N136 1.83", "N103": "N102 1.31, N104 1.36", "Hf124": "N145 2.03, N154 2.07, N104 2.25, N136 2.66, C129 2.47, C128 2.50, C125 2.53, C127 2.55, C126 2.56", "N136": "C135 1.48, C137 1.49, Si71 1.83, Hf124 2.66"}, "bader_charges_e": {"Si71": 3.28, "N103": -0.24, "Hf124": 2.39, "N136": -1.44}, "gap_eV": {"r²SCAN+rVV10": 1.78, "HSE06-D3(BJ)": 2.68}, "dipole_e_Å": 0.17}, {"state": "the products on the surface", "energy_eV": -1.4, "lengths_Å": {"Hf124–N103": 2.21, "N136–Si71": 1.69, "Hf124–N136": 5.29, "N103–Si71": 5.41}, "height_of_its_Hf_above_the_undisturbed_layer's_highest_heavy_atom_Å": 1.6, "bonded_neighbours_Å": {"Si71": "O78 1.61, O65 1.64, O66 1.65, N136 1.69", "N103": "N102 1.33, N104 1.33, Hf124 2.21", "Hf124": "N145 2.01, N154 2.02, N103 2.21, C128 2.45, C129 2.47, C127 2.48, C125 2.52, C126 2.54", "N136": "C137 1.45, C135 1.45, Si71 1.69"}, "bader_charges_e": {"Si71": 3.32, "N103": -0.36, "Hf124": 2.35, "N136": -1.56}, "gap_eV": {"r²SCAN+rVV10": 2.65, "HSE06-D3(BJ)": 3.68}, "dipole_e_Å": 0.27}, {"state": "the surface without what leaves", "energy_eV": -0.55, "lengths_Å": {"N136–Si71": 1.69}, "bonded_neighbours_Å": {"Si71": "O78 1.62, O65 1.63, O66 1.64, N136 1.69", "N136": "C135 1.45, C137 1.45, Si71 1.69"}, "bader_charges_e": {"Si71": 3.33, "N136": -1.56}, "gap_eV": {"r²SCAN+rVV10": 2.7, "HSE06-D3(BJ)": 3.77}, "dipole_e_Å": -0.15}], "notes_on_the_results": {"doubts": ["Its saddle wasn't followed down to the reactants and the products.", "The surface without what leaves was built afresh from the undisturbed layer, which gave a lower form than the search's own. No path to that form was searched.", "The search met a form of the layer that lies 0.20 eV below the one that it was given, and its energies count from that."]}}], "not_searched": ["The clean face's reaction O–H* + HfCp(NMe₂)₃ → O–Hf(NMe₂)₃* + CpH wasn't searched here."], "rates": {"celsius": [150, 250, 350], "gas_pressure_Pa": 10, "log10_collisions_with_a_site_per_second": [4.1, 4.1, 4.0], "the_whole_molecule": {"vibrations": "estimated", "entropy_of_adsorption_J_per_mol_K_at_250_C_and_1_bar": -215, "desorption": {"log10_prefactor_per_second_at_250_C": 19.1, "arrhenius_activation_energy_eV_at_250_C": {"r²SCAN+rVV10": 0.85, "rev-vdW-DF2": 0.76, "optB88-vdW": 1.14, "HSE06-D3(BJ)": 0.9, "ωB97M-V": 0.99}, "log10_rate_constant_per_second": {"r²SCAN+rVV10": [9.0, 10.9, 12.2], "rev-vdW-DF2": [10.1, 11.8, 13.0], "optB88-vdW": [5.5, 8.1, 9.9], "HSE06-D3(BJ)": [8.4, 10.5, 11.8], "ωB97M-V": [7.3, 9.6, 11.1], "spread": [4.6, 3.7, 3.1]}}, "log10_share_of_sites_taken_if_it_did_not_react": {"r²SCAN+rVV10": [-4.9, -6.9, -8.2], "rev-vdW-DF2": [-6.0, -7.8, -8.9], "optB88-vdW": [-1.4, -4.0, -5.8], "HSE06-D3(BJ)": [-4.3, -6.4, -7.8], "ωB97M-V": [-3.2, -5.5, -7.1], "spread": [4.6, 3.8, 3.1]}}, "reactions": [{"equation": "O–H* + HfCp(NMe₂)₃ → O–Hf(C₅H₅)(NMe₂)₂* + HNMe₂"}, {"equation": "[C₆H₄N₃]* + HfCp(NMe₂)₃ → NMe₂* + [C₆H₄N₃]Hf(C₅H₅)(NMe₂)₂, where the inhibitor's group is in square brackets", "vibrations": "estimated", "over_its_transition_state_from_the_bound_molecule": {"log10_prefactor_per_second_at_250_C": 9.3, "log10_rate_constant_per_second": {"r²SCAN+rVV10": [0.6, 2.3, 3.4], "rev-vdW-DF2": [-1.3, 0.7, 2.1], "optB88-vdW": [-1.5, 0.5, 2.0], "HSE06-D3(BJ)": [-1.3, 0.7, 2.1], "ωB97M-V": [2.9, 4.1, 4.9], "spread": [4.4, 3.6, 2.9]}}, "log10_rate_per_site_per_second_if_it_were_the_only_reaction": {"r²SCAN+rVV10": [-4.2, -4.6, -4.8], "rev-vdW-DF2": [-7.3, -7.0, -6.8], "optB88-vdW": [-2.9, -3.5, -3.9], "HSE06-D3(BJ)": [-5.6, -5.7, -5.7], "ωB97M-V": [-0.3, -1.4, -2.2], "spread": [7.0, 5.6, 4.6]}}]}}, "run_times": ["annealing of the layer with the learned potential PET-MAD and D3(BJ), 2 runs (123 to 134 atoms): 664 to 867 s each on 16 vCPUs (AMD EPYC).", "search for the precursor's poses on the layer with the learned potential PET-MAD and D3(BJ), 2 runs (161 to 172 atoms): 910 to 957 s each on 16 vCPUs (AMD EPYC, Intel Xeon).", "search for the precursor's reaction in the layer with the learned potential PET-MAD and D3(BJ), 4 runs (161 to 172 atoms): 3,348 to 3,843 s each on 16 vCPUs (Intel Xeon).", "r²SCAN+rVV10 relaxation of a molecule in the DFT code, with the learned potential PET-MAD choosing the steps, 4 runs (38 to 42 atoms): 78 to 635 s each on 16 vCPUs (AMD EPYC, Intel Xeon).", "r²SCAN+rVV10 single point of a molecule in the DFT code, with a search for lower electronic states, 4 runs (38 to 42 atoms): 49 to 497 s each on 16 vCPUs (AMD EPYC, Intel Xeon).", "r²SCAN+rVV10 relaxation, with the learned potential PET-MAD choosing the steps, 26 runs (119 to 172 atoms): 25 to 694 s each on 16 vCPUs (AMD EPYC, Intel Xeon).", "anneals by molecular dynamics, and relaxations with a learned potential, and not DFT, 6 runs (161 to 172 atoms): 67 to 189 s each on one shared H100.", "r²SCAN+rVV10 single point, with a search for lower electronic states, 18 runs (119 to 172 atoms): 94 to 993 s each on 16 vCPUs (AMD EPYC, Intel Xeon).", "r²SCAN+rVV10 search for a saddle in the DFT code, with the learned potential PET-MAD choosing the steps, 8 runs (161 to 172 atoms): 98 to 1,571 s each on 16 vCPUs (AMD EPYC, Intel Xeon).", "r²SCAN+rVV10 held relaxation, with the learned potential PET-MAD choosing the steps (172 atoms): 121 s on 16 vCPUs (AMD EPYC).", "r²SCAN+rVV10 relaxation of a molecule in the DFT code, with the learned potential PET-MAD choosing the steps (10 atoms): 20 s on 8 vCPUs (AMD EPYC).", "r²SCAN+rVV10 single point of a molecule in the DFT code, with a search for lower electronic states (10 atoms): 21 s on 8 vCPUs (AMD EPYC).", "rev-vdW-DF2 single point, with a search for lower electronic states, 3 runs (119 to 134 atoms): 39 to 69 s each on 16 vCPUs (AMD EPYC).", "optB88-vdW single point, with a search for lower electronic states, 3 runs (119 to 134 atoms): 53 to 72 s each on 16 vCPUs (AMD EPYC).", "HSE06-D3(BJ) single point, with a search for lower electronic states, 2 runs (123 to 134 atoms): 19 s each on one H200.", "ωB97M-V single point, with a search for lower electronic states, 2 runs (123 to 134 atoms): 39 to 42 s each on one H200.", "rev-vdW-DF2 single point of a molecule in the DFT code, with a search for lower electronic states, 3 runs (38 to 42 atoms): 27 to 68 s each on 16 vCPUs (AMD EPYC, Intel Xeon).", "optB88-vdW single point of a molecule in the DFT code, with a search for lower electronic states, 3 runs (38 to 42 atoms): 33 to 72 s each on 16 vCPUs (AMD EPYC, Intel Xeon).", "HSE06-D3(BJ) single point of a molecule in the DFT code, with a search for lower electronic states (38 atoms): 15 s on one H200.", "ωB97M-V single point of a molecule in the DFT code, with a search for lower electronic states (38 atoms): 43 s on one H200.", "rev-vdW-DF2 single point of a molecule in the DFT code, with a search for lower electronic states (10 atoms): 14 s on 8 vCPUs (AMD EPYC).", "optB88-vdW single point of a molecule in the DFT code, with a search for lower electronic states (10 atoms): 15 s on 8 vCPUs (AMD EPYC).", "HSE06-D3(BJ) single point of a molecule in the DFT code, with a search for lower electronic states (10 atoms): 18 s on 8 vCPUs (AMD EPYC).", "ωB97M-V single point of a molecule in the DFT code, with a search for lower electronic states (10 atoms): 42 s on 8 vCPUs (AMD EPYC).", "HSE06-D3(BJ) single point of a molecule in the DFT code, with a search for lower electronic states (42 atoms): 105 s on 16 vCPUs (AMD EPYC).", "ωB97M-V single point of a molecule in the DFT code, with a search for lower electronic states (42 atoms): 322 s on 16 vCPUs (AMD EPYC).", "rev-vdW-DF2 single points on 8 structures in the DFT code, with a search for lower electronic states (172 atoms): 1,068 s on 16 vCPUs (Intel Xeon).", "optB88-vdW single points on 8 structures in the DFT code, with a search for lower electronic states (172 atoms): 817 s on 16 vCPUs (Intel Xeon).", "HSE06-D3(BJ) single points on 8 structures in the DFT code, with a search for lower electronic states (172 atoms): 141 s on one H100.", "ωB97M-V single points on 8 structures in the DFT code, with a search for lower electronic states (172 atoms): 16,363 s on 16 vCPUs (Intel Xeon).", "HSE06-D3(BJ) single point of a molecule in the DFT code, with a search for lower electronic states (42 atoms): 14 s on one H100.", "ωB97M-V single point of a molecule in the DFT code, with a search for lower electronic states (42 atoms): 37 s on one H100.", "rev-vdW-DF2 single points on 7 structures in the DFT code, with a search for lower electronic states (161 atoms): 346 s on 16 vCPUs (AMD EPYC).", "optB88-vdW single points on 7 structures in the DFT code, with a search for lower electronic states (161 atoms): 553 s on 16 vCPUs (AMD EPYC).", "HSE06-D3(BJ) single points on 7 structures in the DFT code, with a search for lower electronic states (161 atoms): 110 s on one H100.", "ωB97M-V single points on 7 structures in the DFT code, with a search for lower electronic states (161 atoms): 295 s on one H100.", "HSE06-D3(BJ) single point, with a search for lower electronic states (119 atoms): 176 s on 16 vCPUs (AMD EPYC).", "ωB97M-V single point, with a search for lower electronic states (119 atoms): 1,117 s on 16 vCPUs (Intel Xeon)."]}